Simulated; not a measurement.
{"formula": "Ba2ZrS4", "space_group": "I4/mmm", "property": "barrier to an ion's migration", "of": {"ion": "S", "charge": -2, "mechanism": "vacancy", "path": "the easiest that leads in all three directions"}, "method": {"name": "r²SCAN+rVV10 in a supercell, on paths from nudged elastic bands in the learned potential PET-MAD", "program": "The DFT code, with UPET 0.3.1 and ASE 3.30 for the paths", "known_error": "For doubly charged ions in crystals without moments we have compared only four barriers with measurements, which plain r²SCAN missed by 0.1 to 0.3 eV, three of them too low."}, "notes": ["The barrier is the least energy, above the lowest form of one isolated vacancy, at which the hops that were found join into one network in three directions. The energy to make the vacancy, its binding to other defects, and zero-point motion are left out.", "The supercell has 63 atoms and repeats every 13.1 Å, with the crystal's lattice held. The vacancy is made by removing S²⁻, against a uniform background charge, so no polaron goes with it.", "The potential's own figures come from structures that the learned potential PET-MAD relaxed and DFT didn't. The potential was trained on r²SCAN, and has no notion of charge.", "An element's sites are numbered in the order in which the structure lists them.", "The search follows a limited number of forms and hops, and can miss a lower path.", "Fixed settings of the search for hops, unless a run says otherwise: BFGS relaxes the defect's forms to 0.015 eV/Å or for 150 steps, whichever comes first. Each hop is first relaxed halfway along, in up to 5 of the roomiest ways past the atoms in between. Only hops that may bear on a barrier, and a few more, get a band, by one of those ways. Another way gets one only if its middle lies below that band's top, so a lower way can be missed. A band starts with 5 to 9 images between its ends, and has springs of 1 eV/Å² and the improved tangent. FIRE moves it to 0.3 eV/Å or for 25 steps, and then, with its top image climbing and looser limits for the others, to 0.04 eV/Å or for 80 steps. A band that passes a resting place is split there. A top image that hasn't settled is then moved on its own, by BFGS. A hop is given up if its ends relax to other places, if over 0.12 eV/Å is left on its top image, or if an atom jumps over 2.2 Å between images. In a larger cell BFGS relaxes each form and saddle to 0.01 eV/Å or for 110 steps, with a saddle kept from moving along its unstable mode, or along its band if none is found. It counts as lost there if its fastest atom's distance to one of its 4 nearest neighbours changes by over 0.3 Å. Any band still running 120 minutes into the search is stopped, and so is any relaxation at 180 minutes.", "Fixed settings of the denser bands in PET-MAD: up to 12 hops that still have no saddle, and may decide the easiest path or the barrier that was asked for, get such bands from two starts, and keep the lower. Those have 7 to 35 images between their ends, whatever number the run has set, and springs of 5 eV/Å². FIRE moves them whole for up to 250 steps, and only then do their top images climb, by BFGS. They are given up 220 minutes into the search, and in this potential the search's other two limits on time are 180 minutes longer than usual.", "Fixed settings of DFT's correction of a hop: it takes up to 10 quasi-Newton steps, which start from the potential's force constants and move no atom over 0.2 Å. They end once the next is predicted to change the energy by under 0.02 eV, or 0.06 after the last that is allowed, and that change is added. A saddle whose first forces reach 0.15 eV/Å (rms) is also tested by a step off it, if any step is left."], "caution": "The crystal's structure or ground state is in some doubt; see the notes after the results.", "values": {"barrier_in_all_three_directions_eV": 1.21, "hops_calculated_in_DFT": [{"between": "S2 and S2", "length_Å": 4.44, "saddle_above_the_lowest_form_eV": 1.21}], "neighbours_of_the_moving_ion": {"at_the_limiting_saddle": "3 Ba at 2.87 to 3.09 Å, 1 more Ba at 3.63 Å and 1 Zr at 4.21 Å", "nearest_other_atom_there": "S at 3.70 Å", "nearest_Ba_there_had_they_not_moved": "2.62 to 3.27 Å", "nearest_Ba_when_it_is_on_its_lattice_site": "5 at 3.07 to 3.52 Å"}, "by_the_learned_potential_alone": {"barrier_in_all_three_directions_without_size_correction_eV": 1.27, "energies_along_the_limiting_hop_without_size_correction_eV": [0.02, 0.13, 0.63, 1.11, 1.26, 1.24, 1.27, 1.13, 0.67, 0.14, 0.0], "limiting_hop_bows_by_Å": 1.0}}, "structure": {"cell": {"a": 4.959, "c": 15.761}, "sites": [["Ba", "4e", 0, 0, 0.3582], ["Zr", "2a", 0, 0, 0], ["S", "4c", 0, 0.5, 0], ["S", "4e", 0, 0, 0.1636]], "relaxed_in": "r²SCAN+rVV10", "starting_structure": "a calculated one from the Materials Project"}, "ground_state": {"method": "r²SCAN+rVV10", "program": "dft", "energy_above_hull_meV_per_atom": 0, "magnetic_order": "none"}, "notes_on_the_results": {"notes": ["As the potential relaxes it in this supercell, without DFT, the vacancy is lowest at S2. It is 0.54 eV higher at S1.", "The path also needs 1 other kind of hop, with a lower saddle, which this calculation left to the potential.", "The barrier isn't corrected for the strain between the defect and its periodic copies, which is often worth 0.1 eV. The potential's correction, from a cell of 252 atoms (21.0 Å), wasn't applied, since its energies shift there against each other by up to 0.18 eV, which for an anion's vacancy may come from a change of its charge in the potential, and not from strain. With the larger cell's energies, the potential's own barrier would go from 1.27 to 1.09 eV. No elastic band was run there, and its forms and saddles were only relaxed again, so one of them may have turned into another. By a sum over point charges, the charge's interaction with its copies makes the barrier too high by about 0.6 eV divided by the static permittivity, which wasn't calculated.", "On the potential's vacancy and saddle, r²SCAN+rVV10 found forces of 0.09 eV/Å (rms). Relaxing them in r²SCAN+rVV10 moved atoms by up to 0.07 Å. That took 1 step for the vacancy and 1 step for the saddle.", "Of 8 candidate hops, the potential has a finished band for 5. With no correction for the cell's size, it has the limiting hop's top at 1.27 eV. The lowest hops that this calculation left to the potential are one from S2 to S1, of 3.58 Å in the ac plane, with its top at 0.82 eV; one from S2 to S2, of 4.96 Å along a, at 1.54 eV; one from S1 to S1, of 3.51 Å along ⟨110⟩, at 1.59 eV. Those with no finished band include one from S1 to S1, of 4.96 Å along a, whose roughly relaxed middle lies at 3.61 eV.", "The easiest path, which crosses the crystal in the ab plane, takes 0.68 eV, by a calculation that rests partly on structures which only the potential relaxed.", "In the supercell the potential has 0.82 eV for the saddle that limits its own easiest path, and on the same structures, with no atom moved, a second potential, PET-OMat, has 0.63 eV.", "The remaining notes are on the crystal's structure and ground state.", "At its size, the gap in r²SCAN+rVV10 is typically 20 to 40% too narrow, by our tests, and can be under half the real one."]}, "run_times": {"this_property": ["The learned potential PET-MAD, relaxations and nudged elastic bands for a vacancy's hops, then single points of the smaller cell in PET-OMat (62 atoms, at least 5 paths, minima and saddles relaxed again with 251 atoms): 6.2 min on 16 vCPUs (AMD EPYC).", "The learned potential PET-MAD, finite-difference Hessian to precondition DFT's steps, 2 runs (62 atoms): 50 to 53 s each on 4 vCPUs (AMD EPYC).", "r²SCAN+rVV10 single point, 2 runs (62 atoms, 4 k-points, charged cell): 39 to 40 s each on 4 vCPUs (AMD EPYC).", "r²SCAN+rVV10 single point, 2 runs (62 atoms, 4 k-points, charged cell): 17 to 18 s each on 16 vCPUs (AMD EPYC).", "Together these used 2.0 vCPU-hours."]}}